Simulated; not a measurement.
{"formula": "Cs2(UO2)2(SeO4)3", "space_group": "P-42_1m", "property": "orbital make-up of the electronic states", "method": {"name": "r²SCAN, with Löwdin's projections of the states", "program": "our DFT code", "known_error": "In our tests on 61 crystals, our DFT code and VASP agreed within 0.05 eV on a centre and 1 point on a share nine times in ten, but another choice of orbitals often changes a share by 10 to 60% of itself, and typically moves a centre by 0.1 eV, or by 0.3 for an early metal's d and 0.7 for a metal's p."}, "notes": ["Our DFT code projects the states on free atoms' orbitals, made orthogonal by Löwdin's method, and our own script averages over energy, so counts and shares are approximate.", "A shell's centre is the mean energy of the middle 80% of its filled states, over all its element's atoms, and its marks are the means around their 10% and 90% points. Its count includes its share of the bonds, so a formally empty shell has one too.", "What a shell has below the lowest energy that is counted, as in the 2s bands of N, O and F, is left out, so its count can be short.", "Energies are from the valence-band top, and states are counted down to −12 eV, or −17 for Cs 5p. A shell may have gaps between its marks, so its centre is a mean and needn't be a level. Weight in a distant band can pull a mark far out, and the centre too.", "In reality the 5f states of U are much changed by spin–orbit coupling and by correlation, which are left out, so their figures are only a rough guide.", "The shares of the highest filled and the lowest empty state are means over any states that are degenerate with them. Those within 0.3 eV can differ, since a flatter band nearby can outweigh that state.", "The rest of the states lies in shells that aren't named, such as most elements' outer s, or in no orbital, as between the atoms. Most metals' empty p shells aren't projected on, so their neighbours' counts and shares take in part of that weight.", "The empty d shell of Cs isn't projected on, so the other atoms' shares take in part of that weight.", "The d shell of U is wide enough to take in part of the neighbours' states, so its weight in the filled states can be too high.", "These states are calculated without spin–orbit coupling, which would split Cs 5p and Se 4p.", "The remaining notes are on the crystal's structure and ground state.", "Where empty 5f levels set the gap, that in r²SCAN can be far narrower than a hybrid functional's, and we haven't tested it against measurement.", "With spin–orbit coupling a gap in r²SCAN is usually too narrow, so it needn't be nearer the real one than the gap without."], "caution": "The crystal's structure or ground state is in some doubt; see the notes after the results.", "structure": {"cell": {"a": 9.937, "c": 8.285}, "sites": [["Cs", "2a", 0, 0, 0], ["Cs", "2c", 0, 0.5, 0.1566], ["U", "4e", 0.1972, 0.6972, 0.6502], ["Se", "2b", 0, 0, 0.5], ["Se", "4e", 0.3306, 0.8306, 0.2516], ["O", "4e", 0.1155, 0.6155, 0.4883], ["O", "4e", 0.2302, 0.7302, 0.1578], ["O", "4e", 0.2786, 0.7786, 0.8143], ["O", "4e", 0.3183, 0.8183, 0.4497], ["O", "8f", 0.0101, 0.3003, 0.8001], ["O", "8f", 0.0829, 0.1005, 0.3787]], "relaxed_in": "r²SCAN", "starting_structure": "a measured one from the Crystallography Open Database"}, "values": {"filled_shells": {"Cs 5p": {"electrons_per_atom": 6.0, "centre_eV": -5.43, "lower_mark_eV": -5.7, "upper_mark_eV": -4.7}, "U 6d": {"electrons_per_atom": 1.7, "centre_eV": -3.21, "lower_mark_eV": -6.3, "upper_mark_eV": -1.8}, "U 5f": {"electrons_per_atom": 2.6, "centre_eV": -1.47, "lower_mark_eV": -3.6, "upper_mark_eV": -0.3}, "Se 4p": {"electrons_per_atom": 1.4, "centre_eV": -5.24, "lower_mark_eV": -5.9, "upper_mark_eV": -3.1}, "O 2p": {"electrons_per_atom": 4.7, "centre_eV": -2.08, "lower_mark_eV": -5.6, "upper_mark_eV": -0.3}}, "shares_within_0.3_eV_of_the_valence_band_top_percent": {"O 2p": 92, "U 5f": 5, "the rest": 3}, "shares_within_0.3_eV_of_the_conduction_band_bottom_percent": {"U 5f": 94, "O 2p": 4, "the rest": 2}, "shares_of_the_highest_filled_state_percent": {"O 2p": 99, "the rest": 1}, "shares_of_the_lowest_empty_state_percent": {"U 5f": 96, "O 2p": 2, "the rest": 2}}, "ground_state": {"method": "r²SCAN", "program": "our DFT code", "energy_above_hull_meV_per_atom": 0, "magnetic_order": "none"}, "notes_on_the_results": {"notes": ["The highest energy at which Cs 5p holds most of the states is −5.21 eV, with no empty range between that and the next filled states.", "The remaining notes are on the crystal's structure and ground state.", "The ground state's band edges weren't searched for again with spin–orbit coupling, so its gap with that may be too wide."]}, "run_times": {"this_property": ["Our DFT code, r²SCAN single point with density of states (46 atoms, 3×3×3 k-mesh, 252-point k-mesh for the density of states): 3.0 min on 16 vCPUs (AMD EPYC)."]}}